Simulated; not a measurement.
{"formula": "Na3PtO4", "space_group": "P2/c", "property": "effective masses", "method": {"name": "r²SCAN without spin–orbit coupling or phonons, as the bare bands' conductivity masses, averaged over each edge's carriers at 300 K", "program": "The DFT code and BoltzTraP2 26.3.1"}, "notes": ["A carrier's mass is the harmonic mean over directions.", "The distance to the next band is the least at one k-point, among the states within 0.1 eV of the edge.", "Spin–orbit coupling on its heavy atoms can change the masses markedly.", "The moments are held in their order, which a real crystal may have lost at 300 K. Another order, even of nearly the same energy, can halve or double a heavy mass.", "The remaining notes are on the crystal's structure and ground state.", "The ground state's band edges weren't searched for again with spin–orbit coupling, so its gap with that may be too wide. The ground state's two gaps alone don't show whether spin–orbit coupling has inverted the bands.", "r²SCAN can choose the wrong magnetic order, or give one to a crystal that really has none."], "caution": "Some of these results are doubtful; see the notes after them.", "values": {"electron_mass_mₑ": 25, "electron_masses_by_direction_mₑ": {"at 2° from the normal to the ab plane": 19, "along b": 28, "at 2° from a": 34}, "electron_density_of_states_mass_mₑ": 19, "effective_density_of_conduction_states_at_300_K_per_cm3": 2.1e+21, "distance_to_the_next_conduction_band_of_its_spin_eV": 0.0, "hole_mass_mₑ": 1.9, "hole_masses_by_direction_mₑ": {"at 8° from c": 0.92, "along b": 3.3, "at 8° from the normal to the bc plane": 5.0}, "hole_density_of_states_mass_mₑ": 2.3, "effective_density_of_valence_states_at_300_K_per_cm3": 8.5e+19, "distance_to_the_next_valence_band_of_its_spin_eV": 0.11}, "structure": {"cell": {"a": 5.626, "b": 6.41, "c": 5.473, "beta": 109.66}, "sites": [["Na", "2e", 0, 0.1163, 0.25], ["Na", "2e", 0, 0.6176, 0.25], ["Na", "2f", 0.5, 0.8859, 0.25], ["Pt", "2f", 0.5, 0.3796, 0.25], ["O", "4g", 0.2768, 0.1695, 0.0329], ["O", "4g", 0.3008, 0.3926, 0.5022]], "relaxed_in": "r²SCAN", "starting_structure": "a calculated one from the Alexandria database"}, "ground_state": {"method": "r²SCAN", "program": "dft", "energy_above_hull_meV_per_atom": 8, "magnetic_order": "antiferromagnetic"}, "notes_on_the_results": {"notes": ["HSE06 puts a band edge in another valley, so the masses may differ from these.", "The gap of these bands, 0.15 eV, is well under HSE06's, 1.21, but HSE06 can overstate the gaps of such compounds, so either may be the nearer.", "The real crystal may be a metal, without these band edges.", "The magnetic cell is twice as large as the crystal's primitive cell. That folds the bands, so the next band can be the same one, brought from another wavevector.", "The remaining notes are on the crystal's structure and ground state.", "In r²SCAN, a gap as narrow as this crystal's is often half the real one, or less."], "on_the_method": {"known_error": "We have no test on magnets or on bands as narrow as its electrons', whose masses depend strongly on the functional, and whose real carriers often hop as small polarons."}}, "run_times": {"this_property": ["r²SCAN single point with band energies, 6 runs (32 atoms, 240 k-points, spin-polarised): from 31 s (bands at 1 k-point) to 4.5 min (bands at 262 k-points) on 16 vCPUs, summing to 15 min.", "BoltzTraP2, band interpolation and Boltzmann transport (32 atoms, 14 bands, 561 irreducible k-points): 7 s on 4 vCPUs (AMD EPYC).", "Together these used 4.0 vCPU-hours."]}}